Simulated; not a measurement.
{"material": "amorphous N₃₈Si₃₇C₂₅ at 2.584 g/cm³", "family": "covalent amorphous films", "design": {"base": "Si", "second": "C", "second_percent": 25, "third": "N", "third_percent": 38, "fourth": null, "fourth_percent": 0, "packing": 86}, "nominal_atomic_percent": {"C": 25.0, "N": 38.0, "Si": 37.0}, "method": "One cell of this glass, which learned potentials quenched from the melt and DFT then relaxed. One cell's values scatter about the glass's. Springs hindered gas molecules from forming while it was hot, and where there is Si they also hinder any O from bonding to C or H. The density is an input. So fast a quench leaves far more dangling bonds than a real film has, and the composition may really crystallise or unmix. VASP then calculated the cells in r²SCAN+rVV10 at one k-point, without spin. A cell counts as relaxed if no force is over 0.15 eV/Å. A learned potential proposes how the ions follow a strain or a field, and directions in which it slides are pinned. That can leave one cell's modulus a fifth too high. The moduli are Voigt's averages, an upper bound. Neighbours are counted within 0.4 Å of the sum of their covalent radii but not across four-membered rings, and their means are over the atoms other than hydrogen. The mean bond length averages each kind of bond's median, and leaves out bonds to hydrogen. The formation energy is from the elements' crystals and molecules, whose runs had their own cutoff and k-meshes, with no correction. The electrons' responses are plain r²SCAN's. The spectrum is of independent electrons on a finer mesh, with the empty bands raised by HSE06's shift. The index is at 633 nm, from ε∞ in a finite field, with that spectrum's dispersion. A defect's absorption can pull a cell's index below √ε∞.", "check_against_measurements": {"summary": "Against measurements on deposited films, at their measured densities, this method's mean error, and its root-mean-square error in a change, were: Young's modulus 15% high and 31% (9 cases, and 4 with no value); index 31% high and 76% (10 cases, and 7 with no value); dielectric constant κ 4% low and 23% (13 cases, and 1 with no value). Over amorphous materials of all sorts, they were 1% high and 2% for 50 bond lengths, and 1% high and 13% for 53 coordination numbers. The index did no better than predicting no change. No formation energy or thermal conductivity was compared.", "properties": {"Young's modulus": {"bar": "missed, with an error in a change of 31%, against a bar of 22% and 143% for predicting no change", "least_change_taken_as_resolved": "37%"}, "dielectric constant κ": {"bar": "missed, with an error in a change of 23%, against a bar of 15% and 40% for predicting no change", "least_change_taken_as_resolved": "27%"}, "mean bond length": {"bar": "missed, with an error in a change of 2.7% among films, against a bar of 2% and 22% for predicting no change", "least_change_taken_as_resolved": "4%"}, "mean coordination number": {"bar": "missed, with an error in a change of 13% (15% among films), against a bar of 10% and 69% for predicting no change", "least_change_taken_as_resolved": "17%"}}, "failed": {"refractive index": "an error in a change of 76%, against a bar of 3.5% and 18% for predicting no change"}}, "atoms_in_the_cell": {"C": 25, "N": 38, "Si": 37}, "density_g_per_cm3": 2.584, "youngs_modulus_gpa": 201.586, "mean_coordination": 3.34, "mean_bond_length_angstrom": 1.738, "formation_energy_ev_per_atom": -0.443, "pressure_gpa": -1.663, "bulk_modulus_gpa": 129.964, "shear_modulus_gpa": 81.188, "failures": [], "structure_from_the_learned_potential": {"cubic_cell_side_angstrom": 10.635, "positions_angstrom": {"C": [[4.694, 10.37, 5.492], [4.416, 0.553, 6.537], [8.65, 4.135, 6.242], [0.154, 6.62, 4.363], [6.404, 5.745, 9.225], [2.257, 2.324, 10.554], [3.437, 5.079, 7.733], [3.403, 2.436, 9.834], [4.094, 2.374, 4.963], [10.612, 6.458, 2.93], [7.591, 0.736, 5.392], [1.272, 7.144, 4.926], [1.521, 6.853, 7.87], [6.747, 0.838, 4.329], [5.916, 0.407, 8.579], [7.056, 6.931, 8.607], [6.613, 9.324, 10.241], [2.314, 5.869, 7.684], [7.569, 2.707, 9.7], [3.947, 1.96, 6.266], [9.404, 6.889, 2.466], [1.177, 9.296, 1.465], [4.602, 0.113, 7.938], [5.887, 10.398, 9.987], [4.695, 2.357, 10.604]], "N": [[1.29, 9.176, 9.546], [7.218, 9.302, 2.474], [0.604, 6.902, 0.265], [2.217, 9.318, 2.002], [6.788, 1.354, 1.505], [1.063, 9.72, 6.871], [10.495, 0.651, 0.191], [5.121, 7.413, 6.302], [4.8, 8.099, 1.511], [8.165, 9.278, 7.628], [8.967, 5.323, 0.088], [9.168, 0.597, 2.904], [5.421, 3.189, 8.047], [0.955, 4.348, 1.169], [3.307, 7.133, 9.997], [7.356, 7.004, 0.85], [3.531, 3.512, 2.401], [9.265, 8.539, 10.312], [8.278, 3.803, 7.391], [10.346, 3.149, 9.447], [6.155, 5.202, 6.499], [6.58, 4.113, 1.32], [1.212, 1.111, 8.237], [2.671, 6.504, 2.273], [8.965, 4.483, 5.145], [3.87, 8.322, 4.009], [4.365, 5.252, 0.428], [8.967, 9.256, 4.841], [4.539, 0.169, 2.458], [3.635, 10.223, 8.594], [9.174, 1.137, 7.69], [8.344, 6.941, 3.42], [3.756, 5.472, 4.675], [8.158, 7.044, 6.007], [0.963, 1.889, 2.573], [0.027, 1.149, 5.263], [1.664, 3.594, 4.654], [9.239, 2.868, 1.37]], "Si": [[9.076, 8.449, 6.39], [6.586, 4.381, 7.937], [1.647, 7.474, 9.668], [7.862, 8.483, 9.201], [5.247, 0.819, 0.892], [4.566, 5.744, 6.163], [10.628, 9.564, 10.603], [9.239, 7.006, 0.608], [9.26, 0.311, 4.598], [8.941, 2.6, 8.625], [7.621, 0.276, 7.334], [4.848, 3.811, 1.183], [7.204, 5.425, 0.288], [0.742, 8.013, 6.536], [3.728, 3.094, 7.87], [2.014, 3.016, 1.622], [7.591, 2.749, 0.862], [2.895, 6.87, 3.981], [10.056, 4.028, 0.34], [9.026, 6.217, 4.803], [3.811, 6.773, 1.012], [4.88, 0.9, 4.093], [1.145, 6.008, 1.622], [7.573, 8.453, 3.956], [5.196, 8.624, 5.106], [0.911, 2.232, 4.245], [0.134, 0.643, 6.98], [3.266, 3.822, 4.157], [10.118, 1.438, 1.75], [6.694, 6.827, 6.84], [1.967, 10.162, 8.306], [6.496, 8.386, 1.173], [3.919, 9.183, 2.522], [4.384, 5.831, 9.426], [5.98, 2.156, 9.25], [7.471, 0.355, 2.668], [0.739, 1.804, 9.722]]}}, "structure_relaxed_by_dft": {"cubic_cell_side_angstrom": 10.635, "positions_angstrom": {"C": [[4.68, 10.363, 5.495], [4.414, 0.557, 6.54], [8.619, 4.121, 6.216], [0.149, 6.611, 4.369], [6.445, 5.72, 9.199], [2.252, 2.319, 10.563], [3.399, 5.056, 7.668], [3.4, 2.441, 9.85], [4.107, 2.388, 4.979], [10.606, 6.452, 2.931], [7.581, 0.76, 5.434], [1.282, 7.138, 4.926], [1.487, 6.855, 7.874], [6.767, 0.852, 4.345], [5.91, 0.396, 8.599], [7.121, 6.913, 8.59], [6.658, 9.362, 10.28], [2.283, 5.855, 7.674], [7.579, 2.681, 9.699], [3.935, 1.959, 6.274], [9.397, 6.891, 2.461], [1.156, 9.271, 1.482], [4.614, 0.105, 7.933], [5.891, 10.413, 10.014], [4.696, 2.372, 10.619]], "N": [[1.293, 9.177, 9.552], [7.215, 9.312, 2.513], [0.606, 6.924, 0.281], [2.199, 9.306, 2.018], [6.787, 1.379, 1.531], [1.034, 9.692, 6.871], [10.517, 0.652, 0.197], [5.117, 7.408, 6.314], [4.802, 8.117, 1.5], [8.164, 9.282, 7.621], [8.985, 5.332, 0.096], [9.183, 0.604, 2.912], [5.398, 3.179, 8.055], [0.969, 4.347, 1.156], [3.299, 7.109, 9.997], [7.361, 7.012, 0.847], [3.545, 3.517, 2.402], [9.263, 8.547, 10.305], [8.273, 3.776, 7.371], [10.359, 3.161, 9.428], [6.148, 5.176, 6.49], [6.606, 4.116, 1.314], [1.227, 1.1, 8.235], [2.672, 6.517, 2.267], [8.885, 4.505, 5.113], [3.874, 8.324, 4.008], [4.4, 5.276, 0.445], [8.982, 9.267, 4.86], [4.532, 0.178, 2.453], [3.644, 10.164, 8.564], [9.189, 1.128, 7.703], [8.32, 6.941, 3.4], [3.769, 5.48, 4.658], [8.106, 7.088, 5.949], [0.972, 1.89, 2.569], [0.033, 1.153, 5.272], [1.677, 3.585, 4.641], [9.258, 2.868, 1.357]], "Si": [[9.064, 8.445, 6.399], [6.582, 4.355, 7.935], [1.649, 7.472, 9.668], [7.821, 8.466, 9.191], [5.25, 0.829, 0.893], [4.568, 5.745, 6.161], [10.618, 9.571, 10.583], [9.238, 7.018, 0.59], [9.246, 0.325, 4.614], [8.946, 2.599, 8.624], [7.624, 0.285, 7.344], [4.873, 3.823, 1.184], [7.215, 5.432, 0.278], [0.725, 7.982, 6.528], [3.704, 3.086, 7.875], [2.027, 3.019, 1.632], [7.605, 2.746, 0.861], [2.9, 6.875, 3.973], [10.068, 4.034, 0.323], [9.008, 6.232, 4.794], [3.818, 6.785, 1.013], [4.89, 0.904, 4.094], [1.146, 6.006, 1.623], [7.562, 8.447, 4.003], [5.203, 8.627, 5.115], [0.915, 2.221, 4.243], [0.135, 0.633, 6.983], [3.28, 3.836, 4.154], [10.125, 1.44, 1.755], [6.696, 6.806, 6.865], [1.973, 10.144, 8.294], [6.516, 8.404, 1.192], [3.932, 9.185, 2.527], [4.407, 5.833, 9.428], [5.982, 2.15, 9.253], [7.478, 0.368, 2.681], [0.737, 1.806, 9.715]]}}, "run_times": ["melt and quenches on learned NEPs in LAMMPS, and an anneal on PET-MAD-S 1.6, 6 runs (100 atoms): 4,591 to 4,744 s each on 4 vCPUs (AMD EPYC).", "r²SCAN+rVV10 relaxation in VASP, 6 runs (100 atoms): 446 to 3,617 s each on 16 vCPUs (AMD EPYC, Intel Xeon).", "r²SCAN response to a field in VASP, 2 runs (100 atoms): 633 to 2,403 s each on 16 vCPUs (AMD EPYC, Intel Xeon).", "r²SCAN+rVV10 force constants in VASP, 2 runs (100 atoms): 513 to 716 s each on 16 vCPUs (AMD EPYC).", "r²SCAN+rVV10 elastic constants in VASP, 6 runs (100 atoms): 478 to 9,777 s each on 16 vCPUs (AMD EPYC, Intel Xeon).", "HSE06 levels in VASP, 4 runs (100 atoms): 113 to 1,985 s each on 16 vCPUs (AMD EPYC).", "r²SCAN optical spectrum in VASP, 4 runs (100 atoms): 574 to 765 s each on 16 vCPUs (AMD EPYC, Intel Xeon).", "r²SCAN response to a field in VASP, with no result, 2 runs: 69 to 415 s each on 16 vCPUs (AMD EPYC, Intel Xeon).", "r²SCAN response to a field in VASP (again, by damped steps, as the Born charges had missed their sum rule) (100 atoms): 5,034 s on 16 vCPUs (AMD EPYC)."]}